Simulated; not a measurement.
{"formula": "AgZn2Al", "space_group": "Pmm2", "property": "Bader charges", "method": {"name": "r²SCAN, with Bader's analysis of the density", "program": "our DFT code", "known_error": "In our tests on over 100 crystals, our DFT code's and VASP's mean charges of an element differed by 0.01 e in the median, and by about 0.3 e at most, in perchlorates, where our DFT code's match a calculation with all the electrons."}, "notes": ["Sites are numbered by element in the order of the structure's list, and are given only where an element's atoms differ by 0.05 e or more.", "A Bader charge is not an oxidation state: in a salt it's usually smaller, and in an alloy it also counts how the atoms share the space.", "Our own script averages the atoms' charges, and gives any maximum of the density on a bond between two like atoms of a non-metal or metalloid to those atoms.", "Electrons between the atoms, as in an electride, count as an atom's unless the density has a maximum there."], "structure": {"cell": {"a": 2.849, "b": 4.513, "c": 4.769}, "sites": [["Ag", "1a", 0, 0, 0], ["Zn", "1c", 0.5, 0, 0.499], ["Zn", "1d", 0.5, 0.5, 0.8171], ["Al", "1b", 0, 0.5, 0.3261]], "relaxed_in": "r²SCAN", "starting_structure": "a calculated one from the Alexandria database"}, "values": {"mean_charges_e": {"Ag": -0.48, "Zn": -0.1, "Al": 0.69}, "charges_of_unlike_sites_e": {"Zn1": -0.06, "Zn2": -0.15}, "mean_basin_volumes_Å3": {"Ag": 18.4, "Zn": 15.0, "Al": 13.0}}, "ground_state": {"method": "r²SCAN", "program": "our DFT code", "energy_above_hull_meV_per_atom": 43, "magnetic_order": "none"}, "run_times": {"this_property": ["Our DFT code, r²SCAN single point with Bader charges (4 atoms, 3,366 k-points): 55 s on 4 vCPUs (Intel Xeon)."]}}